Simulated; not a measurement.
{"material": "amorphous SiO₂/largely crystalline HfO₂ with an oxide layer of 75% Sn and 25% Y", "family": "dipole layers between amorphous silica and largely crystalline hafnia", "design": {"dopant": "Sn", "codopant": "Y", "share": 25}, "added_cations_1e14_per_cm2": {"Sn": 5.44, "Y": 1.81}, "method": "Learned potentials made this structure. NEP89 quenched the two films, and PET-MAD relaxed them, and then, with every mass set to 25 u, melted the middle of the stack at 5000 K, held it at 3200 K for 4.5 ps, cooled it to 1400 K in 9 ps and then to 100 K, and relaxed it. r²SCAN at 500 eV (PAW, Γ point, dipole correction) then relaxed it for up to 12 steps, towards 0.12 eV/Å. Atoms tagged 0 stayed where the potentials put them, and those tagged 2 moved as one body. The undoped stacks' and crystalline oxides' values were calculated beforehand in the DFT code, with the same PAW files. A threshold shift is the vacuum step of a blank, which is the same stack with a layer of HfO₂, less this stack's.", "check_against_measurements": "This method missed its check: for six elements, differences between mean shifts were 0.32 V off, where 0.25 was allowed and predicting no change gives 0.44. That supports a large change's direction, and not its size. The other quantities are unchecked. No measured shift was compared for Sn. Measured with Y alone, in other stacks: −0.14 V for 0.1 nm of its oxide, and −0.22 V for 0.7 nm (Zheng et al., IEEE Transactions on Electron Devices, 2022).", "limits": "There is no silicon channel, gate metal or fixed charge, and the layer was put at the interface by hand. The potentials have no explicit long-range electrostatics. PET-MAD's energies favour large dipoles more than r²SCAN's do, so it probably exaggerates differences between layers. The slab's free faces can set its gap. The melt's height is fixed by an assumed volume for each oxide, which the added thickness mostly repeats.", "note": "This is one small glass. Its step scatters from glass to glass by 0.6 to 1.2 V, depending on the layer, so only the mean of many is a prediction. A state's shares are as the DFT code divides it among the atoms, and another division would give other shares.", "zero_of_the_shifts": "The blank only adds HfO₂ to HfO₂, which should shift nothing, yet its vacuum step lies 0.26 ± 0.05 V from that of the stack with no layer, for an unknown cause. So the zero of these shifts is unsure by about that much, and those from the blank were mostly more negative than the measured ones. This layer's mean shift is negative from the blank and positive from the stack with no layer, so the calculation doesn't show which way it moves a threshold.", "threshold_shift_of_all_cells_V": {"mean": -0.056, "standard_error": 0.067, "cells": 123, "mean_from_the_stack_with_no_layer": 0.187}, "r2SCAN": {"vacuum_step_hafnia_less_silica_eV": -1.54, "slab_gap_eV": 3.126, "highest_filled_state_shares": {"Si": 0.0, "O": 0.95, "Hf": 0.05, "Sn": 0.0, "Y": 0.0}, "lowest_empty_state_shares": {"Si": 0.04, "O": 0.59, "Hf": 0.02, "Sn": 0.33, "Y": 0.01}, "threshold_shift_V": -0.292, "largest_force_left_eV_per_angstrom": 0.057, "dopants": {"Sn": {"effective_coordination_number": 4.67, "oxygen_bond_angstrom": 2.009, "share_of_its_oxygens_on_Si": 0.61, "share_of_its_oxygens_on_Hf": 0.35}, "Y": {"effective_coordination_number": 4.73, "oxygen_bond_angstrom": 2.217, "share_of_its_oxygens_on_Si": 0.75, "share_of_its_oxygens_on_Hf": 0.08}}, "Si_O_Si_bridges": 38, "oxygens_on_one_Si": 20, "O_O_bonds": 0}, "structure_from_the_learned_potentials": {"cell_angstrom": [10.5, 10.5, 29.0], "elements": "Si O O O O Si O Si O O O O O O O O Si O O O O Si Si O Si Si Si Si O O O O O O O O O Si O O O Si Si O O O Si O Si Si Si Si O O Si O O O O O O O Si Si O O Si Si O Si O O Hf O O O Hf O O Hf O Hf Hf Hf O O O Hf Hf Hf O O O O O O O O O O O Hf O Hf Hf O O O Hf Hf O Hf O Hf O O O O O Hf Hf O O O O O Hf O O O O Hf Hf O Hf O O O O O O O Hf Hf O O O Sn Sn O O Sn O O O O Sn O O O O Y O Y O Sn Sn", "tags": "11111001100110100000000001110111011111111100100110011011011010110000000121211111112121121212121212212222112111111121222221222111221221112222122211111111111111111111111", "positions_angstrom": [[2.668, 0.33, 10.934], [8.412, 6.201, 10.901], [6.546, 4.578, 11.743], [0.287, 7.37, 10.87], [4.084, 0.136, 10.202], [8.188, 0.898, 6.676], [1.486, 5.811, 5.027], [1.109, 2.229, 12.302], [1.538, 5.489, 12.324], [5.612, 6.841, 7.024], [10.018, 4.666, 8.287], [8.39, 3.679, 9.989], [4.731, 7.097, 15.616], [2.063, 1.444, 7.647], [8.727, 8.903, 10.322], [3.98, 1.221, 5.699], [5.26, 0.381, 6.269], [0.76, 6.857, 7.343], [5.217, 0.581, 7.87], [10.128, 4.132, 5.78], [8.543, 2.496, 7.003], [6.962, 6.324, 7.822], [1.515, 7.2, 5.936], [6.756, 0.891, 5.864], [4.861, 9.972, 8.978], [1.582, 6.356, 10.999], [9.458, 2.468, 10.33], [0.521, 1.983, 16.308], [9.312, 0.175, 5.702], [4.898, 2.057, 15.842], [9.012, 8.068, 12.703], [2.9, 7.318, 11.076], [3.102, 7.544, 6.15], [7.047, 8.086, 14.705], [7.575, 3.199, 13.775], [1.841, 3.03, 13.578], [6.268, 9.43, 9.61], [9.045, 10.168, 15.525], [1.545, 10.361, 9.849], [10.363, 1.757, 9.111], [6.607, 5.504, 9.201], [6.231, 3.947, 13.221], [1.259, 4.335, 5.741], [4.125, 8.691, 8.285], [1.634, 5.572, 9.594], [7.865, 5.227, 6.957], [2.407, 1.551, 6.017], [4.865, 8.319, 13.326], [9.229, 7.539, 11.166], [0.943, 5.465, 8.164], [9.067, 4.085, 7.036], [7.733, 9.157, 8.997], [6.087, 5.138, 14.402], [0.387, 9.993, 7.566], [5.47, 8.329, 14.832], [9.772, 8.645, 15.352], [1.448, 0.438, 5.321], [8.521, 1.315, 10.916], [2.148, 9.742, 16.523], [7.754, 7.709, 8.255], [0.04, 3.097, 11.41], [8.077, 10.421, 8.021], [7.482, 4.934, 10.462], [5.068, 5.499, 15.681], [0.643, 8.482, 5.384], [5.111, 9.277, 5.945], [0.287, 9.986, 5.943], [4.492, 8.036, 6.828], [2.027, 2.975, 5.283], [0.948, 0.635, 8.568], [1.867, 4.512, 7.244], [2.372, 1.866, 11.326], [8.453, 9.706, 22.434], [6.009, 6.02, 19.756], [4.572, 9.699, 23.92], [3.479, 2.713, 20.312], [10.149, 1.063, 19.888], [3.215, 0.964, 18.481], [10.281, 3.316, 15.702], [2.048, 6.138, 18.478], [7.585, 2.512, 16.486], [4.864, 7.886, 19.798], [0.618, 0.944, 23.531], [2.319, 9.584, 18.531], [7.338, 0.957, 22.151], [8.719, 6.227, 20.216], [0.736, 6.251, 20.018], [5.87, 0.952, 23.545], [7.389, 6.277, 18.194], [3.21, 6.19, 22.44], [3.516, 9.653, 20.278], [1.763, 9.692, 23.959], [8.25, 5.922, 16.204], [4.572, 6.193, 23.922], [3.469, 6.184, 20.306], [1.765, 6.189, 23.959], [0.877, 7.982, 18.137], [7.018, 6.205, 23.973], [1.767, 2.69, 23.958], [2.113, 2.385, 16.195], [4.622, 4.449, 21.957], [0.62, 7.942, 23.536], [4.618, 0.947, 21.959], [0.619, 4.442, 23.535], [2.163, 2.808, 18.636], [0.741, 9.864, 19.784], [4.575, 2.701, 23.914], [6.203, 8.01, 18.231], [7.531, 2.566, 18.564], [10.042, 7.943, 19.795], [1.712, 7.561, 14.124], [4.77, 0.928, 19.788], [1.516, 6.233, 16.411], [9.98, 4.509, 19.825], [9.865, 0.956, 21.947], [0.808, 2.714, 20.18], [9.87, 7.95, 21.952], [4.622, 7.941, 21.962], [9.822, 9.705, 23.905], [5.869, 4.452, 23.547], [8.456, 6.205, 22.44], [0.851, 4.424, 18.315], [7.34, 7.953, 22.154], [7.018, 2.703, 23.967], [7.015, 9.703, 23.964], [8.731, 9.579, 20.338], [4.701, 4.504, 19.868], [5.967, 9.727, 20.094], [2.092, 0.942, 22.143], [9.824, 6.2, 23.913], [8.41, 4.403, 18.387], [8.454, 2.706, 22.436], [3.208, 9.693, 22.442], [8.735, 2.76, 20.31], [7.454, 9.613, 18.704], [3.411, 7.85, 18.388], [9.867, 4.454, 21.951], [2.096, 7.94, 22.15], [7.34, 4.459, 22.156], [2.092, 4.441, 22.145], [7.905, 10.038, 16.663], [9.826, 2.702, 23.907], [5.871, 7.949, 23.549], [3.208, 2.693, 22.437], [6.126, 0.812, 18.098], [5.911, 2.821, 19.697], [2.607, 10.026, 12.321], [8.646, 7.08, 14.503], [6.37, 0.814, 15.988], [5.83, 5.223, 17.091], [4.877, 3.073, 13.169], [1.226, 8.144, 16.002], [3.379, 4.466, 18.344], [9.571, 5.401, 14.086], [0.502, 1.69, 17.925], [0.302, 0.939, 12.812], [3.558, 2.785, 14.678], [5.24, 9.749, 15.55], [3.647, 4.725, 15.277], [8.691, 7.931, 18.291], [8.615, 0.902, 18.638], [9.016, 10.452, 12.348], [8.098, 0.223, 14.335], [1.3, 5.145, 14.39], [10.308, 0.641, 15.725], [3.022, 8.206, 12.791], [8.439, 4.032, 15.372]]}, "structure_after_r2SCAN": {"cell_angstrom": [10.5, 10.5, 29.0], "elements": "Si O O O O Si O Si O O O O O O O O Si O O O O Si Si O Si Si Si Si O O O O O O O O O Si O O O Si Si O O O Si O Si Si Si Si O O Si O O O O O O O Si Si O O Si Si O Si O O Hf O O O Hf O O Hf O Hf Hf Hf O O O Hf Hf Hf O O O O O O O O O O O Hf O Hf Hf O O O Hf Hf O Hf O Hf O O O O O Hf Hf O O O O O Hf O O O O Hf Hf O Hf O O O O O O O Hf Hf O O O Sn Sn O O Sn O O O O Sn O O O O Y O Y O Sn Sn", "tags": "11111001100110100000000001110111011111111100100110011011011010110000000121211111112121121212121212212222112111111121222221222111221221112222122211111111111111111111111", "positions_angstrom": [[2.672, 0.37, 10.916], [8.386, 6.192, 10.873], [6.485, 4.579, 11.666], [0.263, 7.355, 10.815], [4.088, 0.153, 10.193], [8.188, 0.898, 6.676], [1.486, 5.811, 5.027], [1.093, 2.265, 12.23], [1.642, 5.567, 12.277], [5.612, 6.841, 7.024], [10.018, 4.666, 8.287], [8.361, 3.681, 9.94], [4.651, 7.155, 15.476], [2.063, 1.444, 7.647], [8.726, 8.902, 10.294], [3.98, 1.221, 5.699], [5.26, 0.381, 6.269], [0.76, 6.857, 7.343], [5.217, 0.581, 7.87], [10.128, 4.132, 5.78], [8.543, 2.496, 7.003], [6.962, 6.324, 7.822], [1.515, 7.2, 5.936], [6.756, 0.891, 5.864], [4.861, 9.972, 8.978], [1.608, 6.416, 10.94], [9.433, 2.478, 10.29], [0.5, 1.986, 16.208], [9.312, 0.175, 5.702], [4.891, 2.111, 15.769], [8.999, 8.062, 12.653], [2.873, 7.448, 10.967], [3.102, 7.544, 6.15], [7.029, 8.074, 14.675], [7.528, 3.259, 13.703], [1.814, 3.058, 13.508], [6.264, 9.424, 9.609], [9.016, 10.182, 15.43], [1.543, 10.362, 9.852], [10.356, 1.754, 9.095], [6.577, 5.508, 9.178], [6.172, 3.984, 13.147], [1.259, 4.335, 5.741], [4.125, 8.691, 8.285], [1.66, 5.575, 9.576], [7.865, 5.227, 6.957], [2.407, 1.551, 6.017], [4.909, 8.314, 13.177], [9.212, 7.525, 11.12], [0.943, 5.465, 8.164], [9.067, 4.085, 7.036], [7.724, 9.159, 8.983], [6.006, 5.214, 14.265], [0.387, 9.993, 7.566], [5.457, 8.357, 14.708], [9.752, 8.663, 15.266], [1.448, 0.438, 5.321], [8.494, 1.324, 10.868], [2.144, 9.796, 16.414], [7.754, 7.709, 8.255], [0.007, 3.134, 11.364], [8.077, 10.421, 8.021], [7.454, 4.93, 10.422], [5.011, 5.56, 15.558], [0.643, 8.482, 5.384], [5.111, 9.277, 5.945], [0.287, 9.986, 5.943], [4.492, 8.036, 6.828], [2.027, 2.975, 5.283], [0.948, 0.635, 8.568], [1.867, 4.512, 7.244], [2.355, 1.915, 11.25], [8.434, 9.736, 22.315], [5.973, 6.041, 19.628], [4.553, 9.729, 23.801], [3.448, 2.75, 20.19], [10.121, 1.094, 19.774], [3.188, 0.996, 18.374], [10.269, 3.317, 15.599], [2.017, 6.164, 18.369], [7.58, 2.532, 16.38], [4.831, 7.916, 19.681], [0.599, 0.974, 23.412], [2.288, 9.622, 18.43], [7.318, 0.987, 22.032], [8.688, 6.258, 20.101], [0.703, 6.288, 19.898], [5.85, 0.982, 23.426], [7.352, 6.306, 18.076], [3.191, 6.22, 22.321], [3.49, 9.681, 20.155], [1.744, 9.722, 23.84], [8.24, 5.917, 16.108], [4.553, 6.224, 23.803], [3.436, 6.21, 20.185], [1.745, 6.219, 23.84], [0.842, 8.027, 18.018], [6.998, 6.236, 23.854], [1.748, 2.721, 23.839], [2.09, 2.397, 16.112], [4.603, 4.479, 21.838], [0.601, 7.972, 23.417], [4.599, 0.977, 21.84], [0.6, 4.472, 23.416], [2.136, 2.839, 18.517], [0.711, 9.894, 19.677], [4.556, 2.731, 23.795], [6.166, 8.04, 18.123], [7.505, 2.592, 18.455], [10.006, 7.975, 19.672], [1.721, 7.64, 14.032], [4.745, 0.961, 19.668], [1.501, 6.289, 16.299], [9.949, 4.54, 19.706], [9.846, 0.986, 21.828], [0.782, 2.746, 20.062], [9.85, 7.981, 21.833], [4.603, 7.972, 21.843], [9.803, 9.736, 23.786], [5.85, 4.482, 23.428], [8.436, 6.235, 22.321], [0.813, 4.459, 18.192], [7.321, 7.984, 22.035], [6.999, 2.733, 23.848], [6.996, 9.733, 23.845], [8.702, 9.602, 20.217], [4.666, 4.531, 19.754], [5.938, 9.765, 19.982], [2.072, 0.972, 22.024], [9.804, 6.23, 23.794], [8.375, 4.428, 18.277], [8.434, 2.736, 22.317], [3.189, 9.723, 22.322], [8.708, 2.788, 20.189], [7.422, 9.637, 18.592], [3.376, 7.884, 18.277], [9.848, 4.484, 21.832], [2.076, 7.971, 22.031], [7.321, 4.489, 22.037], [2.072, 4.472, 22.026], [7.871, 10.06, 16.559], [9.806, 2.732, 23.788], [5.852, 7.979, 23.43], [3.189, 2.724, 22.318], [6.092, 0.831, 17.973], [5.874, 2.849, 19.564], [2.656, 10.113, 12.335], [8.634, 7.087, 14.433], [6.351, 0.847, 15.872], [5.788, 5.294, 16.957], [4.836, 3.082, 13.107], [1.222, 8.201, 15.898], [3.347, 4.497, 18.224], [9.57, 5.414, 13.994], [0.47, 1.701, 17.823], [0.303, 0.957, 12.726], [3.529, 2.802, 14.608], [5.221, 9.808, 15.363], [3.604, 4.75, 15.194], [8.658, 7.953, 18.167], [8.583, 0.928, 18.528], [9.022, 10.452, 12.268], [8.082, 0.242, 14.231], [1.308, 5.184, 14.313], [10.288, 0.645, 15.628], [3.043, 8.263, 12.71], [8.445, 4.044, 15.274]]}, "run_times": ["melt and quench of 2 cells with the learned potential PET-MAD, 64 runs (167 atoms): 2,192 to 5,399 s each on 4 vCPUs (AMD EPYC, Intel Xeon).", "r²SCAN relaxation, 127 runs (167 atoms): 117 to 1,279 s each on 16 vCPUs (AMD EPYC, Intel Xeon).", "HSE06 single point, 4 runs (167 atoms): 496 to 995 s each on 16 vCPUs (AMD EPYC, Intel Xeon)."]}